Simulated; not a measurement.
{"formula": "ScHf5Zr2", "space_group": "Fmm2", "property": "plasma frequency and Fermi velocity", "method": {"name": "r²SCAN", "program": "The DFT code and BoltzTraP2 26.3.1", "known_error": "In our tests on 28 metals, its plasma frequencies missed the measured ones by 13% in the median and were mostly too high, most of all in the magnets Fe and FeSn, at 1.7 and 2.6 times the measured."}, "notes": ["BoltzTraP2 interpolated the bands from 200 irreducible k-points. The sums over the Fermi surface are at 300 K, without spin–orbit coupling. The plasma frequency is Drude's, unscreened. All electrons are taken to have one mean free path λ, which isn't calculated. Correlations that make electrons heavier are left out."], "structure": {"cell": {"a": 6.444, "b": 10.121, "c": 11.173}, "sites": [["Sc", "4a", 0, 0, 0], ["Hf", "4a", 0, 0, 0.4998], ["Hf", "8b", 0.25, 0.25, 0.0839], ["Hf", "8d", 0.2493, 0, 0.2488], ["Zr", "8c", 0, 0.25, 0.3317]], "relaxed_in": "r²SCAN", "starting_structure": "a calculated one from the Alexandria database"}, "values": {"plasma_frequency_eV": 3.5, "rms_fermi_velocity_1e5_m_per_s": 4.15, "resistivity_times_mean_free_path_1e-16_ohm_m2": 17.3, "lowest_plasma_frequency_eV": 3.13, "highest_plasma_frequency_eV": 3.73, "resistivity_times_mean_free_path_along_best_axis_1e-16_ohm_m2": 15.9, "resistivity_times_mean_free_path_along_worst_axis_1e-16_ohm_m2": 19.6}, "ground_state": {"method": "r²SCAN", "program": "dft", "energy_above_hull_meV_per_atom": 18, "magnetic_order": "none"}, "notes_on_the_results": {"notes": ["The plasma frequency is 3.73 eV along c, 3.62 along a and 3.13 along b, with a root mean square of 3.50. On their own k-mesh, these sums have 0.62 states per eV and atom at the Fermi level.", "The resistivity times λ is 15.9 × 10⁻¹⁶ Ω m² along c, 17.0 along a and 19.6 along b, with a harmonic mean of 17.3."]}, "run_times": {"this_property": ["r²SCAN single point with band energies (8 atoms, 256 k-points, bands at 83 k-points): 76 s on 4 vCPUs (Intel Xeon).", "r²SCAN single point with band energies, 2 runs (8 atoms, 256 k-points): 27 s (bands at 200 k-points) and 74 s (bands at 320 k-points) on 16 vCPUs (Intel Xeon).", "BoltzTraP2, band interpolation and Boltzmann transport, 2 runs (8 atoms, 8 bands): 4 s (83 irreducible k-points) and 5 s (200 irreducible k-points) on 4 vCPUs (AMD EPYC).", "Together these used 33 vCPU-minutes."]}}